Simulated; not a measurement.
{"formula": "Mn2CrAl", "space_group": "P4/mmm", "property": "relaxed structure and formation energy", "method": {"name": "r²SCAN", "program": "dft", "known_error": "On magnetic metals in our tests, it missed measured formation enthalpies by 0.08 eV per atom and volumes by 2% on average. Its competing phases and elements may have used any of our builds. Put on one zero, their energies agreed within 0.13 meV per atom in nine of ten, but about one magnetic run in fifty ended in another state."}, "notes": ["A learned potential took the relaxation's first steps, and DFT finished it. No distortion of lower symmetry was looked for, except any that an order of spins or orbitals brings, so the crystal may be unstable against one.", "The hull is built from a list of measured and predicted phases of these elements, in the same method. Most of those were relaxed by a learned potential and then loosely by DFT, which in a few left the potential's cell as it was.", "In our tests the cohesive energies of 22 transition metals missed by 0.4 eV per atom on average, and a compound carries its elements' errors in proportion.", "The states at the Fermi level are averaged over about 0.1 eV.", "r²SCAN puts the magnetic metals Cr, Fe and Co too low in energy beside many of their compounds, so one that has been made can seem unstable, most of all where that element is among its competing phases. In our tests, the formation energies of CoSb, Co₂P, Zr₂Co, HfCo₂, FeGe, FeSi and Cr₃Si lay about 0.1 to 0.2 eV per atom above measured ones, but those of Pt's alloys with Cr or Fe (CrPt₃, FePt, FePt₃ and Fe₃Pt) lay about as far below.", "r²SCAN can give a metal moments that are too large, or that the real one lacks, and can choose the wrong order.", "r²SCAN's large moments on Mn made several metals' volumes over 5% too large in our tests."], "caution": "Some of these results are doubtful; see the notes after them.", "values": {"formation_energy_eV_per_atom": -0.13, "energy_above_hull_meV_per_atom": 46, "cohesive_energy_eV_per_atom": 3.51, "band_gap_eV": 0.0, "states_at_fermi_level_per_eV_per_atom": 0.72, "unenhanced_sommerfeld_coefficient_mJ_per_K2_per_mol_of_atoms": 1.69, "density_g_per_cm3": 5.48, "volume_Å3_per_atom": 14.32, "magnetic_order": "ferrimagnetic", "kind_of_order_is_decided_in_this_method": true, "net_moment_μB_per_formula_unit": 4.12, "dimensions_of_bonding": 3, "is_polar": false, "nearest_neighbours_Å": {"Mn–Cr": 2.63, "Mn–Al": 2.67}, "neighbours": {"Mn": "4 Cr at 2.63 Å, 4 Al at 2.67 Å and 6 Mn (1 at 2.89, 1 at 3.06 and 4 at 3.10 Å)", "Cr": "8 Mn at 2.63 Å and 2 Al at 2.98 Å", "Al": "8 Mn at 2.67 Å, 2 Cr at 2.98 Å and 4 Al at 3.10 Å"}, "shortest_distances_of_other_pairs_Å": {"Cr–Cr": 3.1}, "lowest_mixture_of_other_formulas": [{"formula": "Mn3Al", "space_group": "I4/mmm", "share_of_atoms": 0.5, "formation_energy_eV_per_atom": -0.186, "structure_is_from": "our own calculations"}, {"formula": "MnAl", "space_group": "P4/mmm", "share_of_atoms": 0.25, "formation_energy_eV_per_atom": -0.324, "structure_is_from": "the Materials Project"}, {"formula": "Cr", "share_of_atoms": 0.25}], "energy_above_that_mixture_meV_per_atom": 44}, "structure": {"cell": {"a": 3.101, "c": 5.954}, "sites": [["Mn", "2g", 0, 0, 0.243], ["Cr", "1c", 0.5, 0.5, 0], ["Al", "1d", 0.5, 0.5, 0.5]], "relaxed_in": "r²SCAN", "before_relaxation": {"source": "a calculated one from the Open Quantum Materials Database", "space_group": "P4/mmm", "cell": {"a": 2.835, "c": 5.775}, "sites": [["Mn", "2g", 0, 0, 0.2313], ["Cr", "1c", 0.5, 0.5, 0], ["Al", "1d", 0.5, 0.5, 0.5]]}}, "notes_on_the_results": {"notes": ["In a separate calculation of its elastic constants at 0 K, a strain lowered the structure's energy, so it came out mechanically unstable. These values are for it undistorted.", "The formation energy is relative to antiferromagnetic δ-Mn (lower in r²SCAN than its usual form), antiferromagnetic bcc Cr and fcc Al.", "The crystal lies 46 meV per atom above another structure of this formula, one from the Materials Project in space group Fm-3m. That structure has a formation energy of −0.176 eV per atom and 14.5 Å³ per atom, and is listed with 4 atoms in its primitive cell. On its own mesh of k-points, that structure's gap is zero in r²SCAN."]}, "run_times": {"relaxation_and_ground_state": ["The learned potential PET-OMat, first guess at the structure, which DFT may not use (4 atoms): 8 s on 4 vCPUs (Intel Xeon).", "r²SCAN single point, 3 runs (4 atoms, spin-polarised): from 11 s (192 k-points) to 25 s (980 k-points, light settings) on 4 vCPUs (AMD EPYC), summing to 55 s.", "r²SCAN relaxation, 2 runs (4 atoms, spin-polarised): 9 s (648 k-points, 4 steps) and 27 s (810 k-points, 12 steps) on 4 vCPUs (AMD EPYC).", "r²SCAN relaxation, 7 runs (spin-polarised): from 12 s (8 atoms, 320 k-points, 6 steps) to 31 s (8 atoms, 350 k-points, 13 steps) on 16 vCPUs (AMD EPYC), summing to 2.2 min.", "r²SCAN single point, 18 runs (spin-polarised, light settings): from 5 s (4 atoms, 784 k-points) to 16 s (8 atoms, 490 k-points) on 4 vCPUs (AMD EPYC), summing to 3.0 min.", "r²SCAN single point, 3 runs (8 atoms, spin-polarised): from 5 s (400 k-points, light settings) to 14 s (756 k-points) on 16 vCPUs (AMD EPYC), summing to 26 s.", "r²SCAN single point with band energies (4 atoms, 3,600 k-points, bands at 337 k-points, spin-polarised): 10 s on 16 vCPUs (AMD EPYC).", "Together these used 63 vCPU-minutes."]}}